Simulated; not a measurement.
{"material": "amorphous Ta₄₆Si₃₆Hf₁₈ oxide", "family": "amorphous high-κ oxides", "design": {"base": "Ta", "second": "Si", "second_percent": 36, "third": "Hf", "third_percent": 18, "fourth": null, "fourth_percent": 0, "nitrogen": 0}, "nominal_atomic_percent": {"Hf": 5.57, "O": 69.04, "Si": 11.15, "Ta": 14.24}, "method": "One cell of this glass, which learned potentials quenched from the melt and DFT then relaxed. One cell's values scatter about the glass's. Springs kept the hot anions from pairing. So fast a quench leaves more disorder than a real glass has, and the composition may really crystallise or unmix. VASP then calculated the cells in r²SCAN+rVV10 at one k-point, without spin. A cell counts as relaxed if no force is over 0.15 eV/Å. A learned potential proposes how the ions follow a strain or a field, and directions in which it slides are pinned. That can leave one cell's modulus a fifth too high. The moduli are Voigt's averages, an upper bound. Neighbours are counted within 1.32 times the cation's usual distance to its three nearest anions, and their means are over the cations. The mean bond length averages each kind of bond's median. The formation energy is from the elements' crystals and molecules, whose runs had their own cutoff and k-meshes, with no correction. The electrons' responses are plain r²SCAN's. The spectrum is of independent electrons on a finer mesh, with the empty bands raised by HSE06's shift. Tauc's line is fitted where α is 30,000 to 200,000 per cm, and no gap is given where it ends well below the cells' lowest transitions. The index is at 633 nm, from ε∞ in a finite field, with that spectrum's dispersion.", "check_against_measurements": {"summary": "Against measurements on dense films and bulk glasses of oxides and oxynitrides, this method's mean error, and its root-mean-square error in a change, were: density 1% low and 5% (45 cases); Young's modulus 18% low and 21% (29 cases); index 1% high and 3% (34 cases); dielectric constant κ 3% low and 37% (76 cases); Tauc gap 13% low and 23% (31 cases, and 1 with no value). Over amorphous materials of all sorts, they were 1% high and 2% for 50 bond lengths, and 1% high and 13% for 53 coordination numbers. No formation energy or thermal conductivity was compared.", "properties": {"density": {"bar": "met", "least_change_taken_as_resolved": "12%"}, "Young's modulus": {"bar": "missed, with an error in a change of 21% (23% among films), against a bar of 11% and 64% for predicting no change", "least_change_taken_as_resolved": "26%"}, "refractive index": {"bar": "missed, with an error in a change of 4.1% among films, against a bar of 3.5% and 19% for predicting no change", "least_change_taken_as_resolved": "7%"}, "dielectric constant κ": {"bar": "missed, with an error in a change of 37% (45% among films), against a bar of 15% and 90% for predicting no change", "least_change_taken_as_resolved": "57%"}, "Tauc gap": {"bar": "missed, with an error in a change of 23%, against a bar of 9% and 39% for predicting no change", "least_change_taken_as_resolved": "26%"}, "mean bond length": {"bar": "missed, with an error in a change of 2.7% among films, against a bar of 2% and 22% for predicting no change", "least_change_taken_as_resolved": "4%"}, "mean coordination number": {"bar": "missed, with an error in a change of 13% (15% among films), against a bar of 10% and 69% for predicting no change", "least_change_taken_as_resolved": "17%"}}}, "atoms_in_the_cell": {"Hf": 6, "O": 69, "Si": 11, "Ta": 14}, "density_g_per_cm3": 5.514, "youngs_modulus_gpa": 63.174, "mean_coordination": 4.968, "mean_bond_length_angstrom": 1.873, "formation_energy_ev_per_atom": -3.086, "static_dielectric_constant": 9.465, "refractive_index": 1.794, "tauc_gap_ev": 5.154, "bulk_modulus_gpa": 43.868, "shear_modulus_gpa": 25.069, "electronic_dielectric_constant": 3.124, "hse06_gap_between_levels_at_gamma_ev": 4.969, "failures": [], "structure_from_the_learned_potential": {"cubic_cell_side_angstrom": 11.568, "positions_angstrom": {"Hf": [[6.343, 1.143, 5.983], [2.366, 1.92, 2.574], [10.471, 3.462, 3.263], [3.217, 7.722, 0.88], [1.271, 9.971, 7.905], [1.09, 0.908, 5.611]], "O": [[5.875, 1.101, 4.027], [2.002, 4.906, 10.509], [6.475, 7.854, 9.914], [8.925, 3.541, 6.904], [0.995, 2.47, 3.874], [6.281, 8.168, 3.874], [3.78, 4.676, 5.518], [2.213, 3.478, 1.228], [5.731, 2.994, 5.947], [10.27, 1.722, 2.404], [10.689, 1.538, 5.647], [11.342, 7.947, 2.805], [3.869, 0.234, 2.441], [0.214, 8.875, 9.197], [10.956, 10.754, 2.201], [9.08, 4.289, 9.439], [2.216, 0.166, 7.073], [10.437, 0.663, 11.562], [2.283, 9.477, 2.251], [11.081, 4.201, 5.074], [11.307, 4.411, 8.128], [6.926, 8.145, 6.851], [1.388, 8.431, 0.013], [6.54, 10.273, 5.377], [6.157, 10.501, 2.701], [8.529, 3.884, 3.328], [7.166, 6.022, 2.736], [6.438, 3.797, 10.005], [4.315, 2.759, 11.495], [7.323, 10.455, 10.869], [8.312, 0.78, 5.957], [0.788, 2.475, 10.427], [4.151, 9.821, 4.171], [6.038, 1.244, 1.329], [7.573, 1.606, 10.734], [2.937, 1.619, 9.35], [6.879, 3.885, 1.255], [4.585, 9.291, 0.23], [10.696, 1.751, 8.076], [3.544, 2.677, 4.166], [11.103, 6.651, 10.342], [5.747, 4.078, 3.6], [10.598, 8.857, 0.151], [1.099, 0.93, 1.43], [11.433, 4.53, 1.924], [8.583, 6.777, 8.734], [8.996, 9.911, 6.56], [7.021, 8.12, 1.303], [3.779, 4.034, 9.129], [7.098, 1.814, 8.089], [4.815, 6.568, 8.29], [1.912, 6.618, 8.353], [11.484, 10.938, 6.549], [6.887, 10.553, 7.933], [0.674, 11.396, 9.418], [10.993, 6.826, 7.436], [1.996, 6.233, 1.288], [4.775, 0.423, 6.882], [1.38, 8.455, 6.612], [1.383, 2.81, 6.398], [6.869, 5.128, 7.606], [1.42, 5.789, 5.976], [4.708, 7.099, 2.072], [5.342, 0.316, 9.597], [1.957, 4.889, 3.392], [3.852, 6.842, 10.807], [3.121, 10.062, 8.767], [1.989, 11.514, 4.028], [9.182, 0.049, 8.831]], "Si": [[3.025, 10.543, 3.245], [11.057, 0.659, 1.508], [5.777, 9.671, 4.058], [5.561, 0.452, 2.606], [1.007, 6.958, 7.026], [1.458, 4.851, 1.839], [7.405, 9.694, 6.678], [7.114, 4.417, 2.797], [0.04, 8.207, 10.621], [6.238, 7.292, 2.502], [4.779, 3.584, 4.798]], "Ta": [[7.601, 3.648, 8.468], [3.767, 0.214, 8.44], [2.683, 3.162, 10.512], [11.186, 1.164, 9.879], [10.224, 5.86, 8.896], [3.305, 5.863, 9.324], [0.234, 9.147, 1.661], [9.741, 0.139, 6.935], [6.32, 8.979, 11.38], [10.744, 3.294, 6.724], [1.958, 4.212, 5.122], [6.67, 6.922, 8.234], [6.21, 2.693, 0.002], [7.257, 0.223, 9.449]]}}, "structure_relaxed_by_dft": {"cubic_cell_side_angstrom": 11.474, "positions_angstrom": {"Hf": [[6.313, 1.123, 5.927], [2.36, 1.895, 2.517], [10.386, 3.38, 3.259], [3.206, 7.676, 0.862], [1.271, 9.896, 7.841], [1.107, 0.928, 5.548]], "O": [[5.818, 1.107, 3.966], [1.918, 4.894, 10.433], [6.382, 7.825, 9.817], [8.867, 3.546, 6.859], [0.968, 2.447, 3.81], [6.276, 8.105, 3.862], [3.761, 4.689, 5.456], [2.13, 3.455, 1.192], [5.687, 2.975, 5.916], [10.168, 1.663, 2.366], [10.616, 1.562, 5.533], [11.278, 7.776, 2.841], [3.861, 0.222, 2.36], [0.151, 8.827, 9.108], [10.876, 10.607, 2.3], [9.005, 4.216, 9.416], [2.214, 0.192, 7.039], [10.331, 0.509, 0.015], [2.29, 9.363, 2.248], [11.026, 4.211, 5.024], [11.248, 4.369, 8.121], [6.878, 8.077, 6.755], [1.396, 8.414, 11.463], [6.531, 10.237, 5.336], [6.157, 10.411, 2.642], [8.431, 3.752, 3.338], [7.139, 5.947, 2.785], [6.283, 3.853, 9.882], [4.228, 2.752, 11.44], [7.314, 10.416, 10.829], [8.279, 0.798, 5.853], [0.68, 2.446, 10.364], [4.156, 9.765, 4.148], [6.046, 1.231, 1.253], [7.584, 1.724, 10.569], [2.879, 1.547, 9.356], [6.827, 3.895, 1.211], [4.552, 9.251, 0.257], [10.673, 1.72, 7.946], [3.467, 2.648, 4.173], [11.03, 6.595, 10.305], [5.659, 3.997, 3.525], [10.492, 8.77, 0.199], [1.096, 0.866, 1.421], [11.264, 4.484, 1.89], [8.487, 6.723, 8.721], [8.974, 9.829, 6.519], [7.001, 8.004, 1.281], [3.648, 3.96, 9.018], [7.051, 1.782, 7.978], [4.745, 6.49, 8.18], [1.868, 6.64, 8.303], [11.431, 10.867, 6.447], [6.876, 10.47, 7.892], [0.677, 11.304, 9.347], [10.859, 6.764, 7.374], [1.921, 6.223, 1.245], [4.76, 0.399, 6.851], [1.335, 8.418, 6.51], [1.381, 2.81, 6.349], [6.836, 5.087, 7.5], [1.409, 5.771, 5.93], [4.68, 7.032, 2.071], [5.325, 0.367, 9.573], [1.917, 4.871, 3.329], [3.859, 6.749, 10.732], [3.12, 9.932, 8.703], [2.009, 11.443, 3.98], [9.174, 0.09, 8.783]], "Si": [[3.031, 10.456, 3.203], [10.959, 0.568, 1.521], [5.78, 9.609, 4.021], [5.554, 0.454, 2.536], [0.963, 6.929, 6.962], [1.374, 4.839, 1.791], [7.385, 9.614, 6.626], [7.053, 4.345, 2.78], [0.028, 8.167, 10.548], [6.216, 7.213, 2.502], [4.73, 3.56, 4.77]], "Ta": [[7.528, 3.61, 8.413], [3.744, 0.195, 8.403], [2.566, 3.126, 10.453], [11.007, 1.099, 9.8], [10.134, 5.81, 8.867], [3.247, 5.807, 9.241], [0.238, 9.008, 1.715], [9.698, 0.162, 6.84], [6.291, 8.927, 11.307], [10.689, 3.3, 6.679], [1.939, 4.202, 5.056], [6.596, 6.868, 8.152], [6.134, 2.713, 11.434], [7.229, 0.238, 9.399]]}}, "run_times": ["melt and quench on the learned potential PET-MAD-S 1.6 (with VASP's single points, to correct its pressure), 6 runs (97 to 100 atoms): 4,128 to 7,981 s each on 4 vCPUs (AMD EPYC, Intel Xeon).", "r²SCAN+rVV10 relaxation in VASP, 6 runs (97 to 100 atoms): 592 to 3,566 s each on 16 vCPUs (AMD EPYC, Intel Xeon).", "r²SCAN response to a field in VASP, 4 runs (97 to 100 atoms): 2,108 to 3,222 s each on 16 vCPUs (AMD EPYC).", "r²SCAN response to a field in VASP (again, by damped steps, as the Born charges had missed their sum rule), 3 runs (97 to 100 atoms): 3,183 to 4,576 s each on 16 vCPUs (AMD EPYC).", "r²SCAN+rVV10 force constants in VASP, 4 runs (97 to 100 atoms): 455 to 626 s each on 16 vCPUs (AMD EPYC, Intel Xeon).", "r²SCAN+rVV10 elastic constants in VASP, 6 runs (97 to 100 atoms): 1,067 to 2,169 s each on 16 vCPUs (AMD EPYC, Intel Xeon).", "HSE06 levels in VASP, 4 runs (97 to 100 atoms): 170 to 312 s each on 16 vCPUs (AMD EPYC, Intel Xeon).", "r²SCAN optical spectrum in VASP, 4 runs (97 to 100 atoms): 656 to 1,224 s each on 16 vCPUs (AMD EPYC, Intel Xeon)."]}